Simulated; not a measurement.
{"formula": "Rb2NaIn3Br6", "space_group": "C2/m", "property": "refractive index and optical absorption", "method": {"name": "r²SCAN+rVV10 by independent particles, moved to HSE06's gap, without excitons, local fields, phonons or spin–orbit coupling", "program": "dft", "known_error": "In our tests on 54 crystals with direct gaps over 1.2 eV, it missed the refractive index measured below the gap by 3% on average, while Abbe numbers were about a quarter too high, and absorption near the edge was often only half the measured."}, "notes": ["The onsets share the error of HSE06's gap. In our tests on 31 oxides and halides of Zn, Cd, Ga, In, Ge, Sn or Sb, HSE06's gap was nearly always narrower than the measured one, by 0.55 eV on average.", "Coordinates of k are in the reciprocal axes of the conventional cell.", "The remaining notes are on the crystal's structure and ground state.", "The gap of a halide in r²SCAN+rVV10 is typically 25 to 35% too narrow, by our tests."], "structure": {"cell": {"a": 8.132, "b": 13.828, "c": 7.958, "beta": 109.05}, "sites": [["Rb", "4g", 0, 0.3358, 0], ["Na", "2a", 0, 0, 0], ["In", "2d", 0, 0.5, 0.5], ["In", "4h", 0, 0.1703, 0.5], ["Br", "4i", 0.217, 0, 0.7378], ["Br", "8j", 0.2245, 0.1482, 0.2331]], "relaxed_in": "r²SCAN+rVV10", "starting_structure": "a calculated one from the Alexandria database"}, "values": {"refractive_index_at_long_wavelengths": 1.96, "electronic_permittivity": 3.85, "refractive_index_at_589_nm": 2.05, "refractive_index_at_589_nm_by_polarisation": {"along b": 2.04, "at 31° from a": 2.05, "at 12° from c": 2.06}, "birefringence_at_long_wavelengths": 0.01, "birefringence_at_589_nm": 0.013, "abbe_number": 15, "onset_of_direct_absorption_at_1_per_μm_eV": 3.49, "onset_above_band_gap_eV": 0.25, "onset_of_direct_absorption_at_10_per_μm_eV": 4.05, "direct_absorption_at_589_nm_per_μm": 0, "efficiency_of_an_ideal_solar_cell_0.5_μm_thick_by_direct_absorption_percent": 1.4}, "ground_state": {"method": "r²SCAN+rVV10", "program": "dft", "energy_above_hull_meV_per_atom": 64, "magnetic_order": "none"}, "notes_on_the_results": {"notes": ["Every transition is moved up by 0.51 eV, which makes the least direct gap 3.33 eV, as in HSE06. The band gap in HSE06 is 3.23 eV, and without phonons nothing is absorbed between the two.", "The transition across r²SCAN+rVV10's least direct gap, at the zone-boundary point k = (0, 0, 0.5), is weak: its Kane energy 2|p|²/m is 0.96 eV, as a mean over polarisations. The first transition at that point whose mean Kane energy is 1 eV or more lies 1.14 eV higher.", "Some polarisation reaches 1 per μm at 3.35 eV, and at 3.92 eV all of them do, a spread of 0.57 eV. The first polarisation lies perpendicular to the ab plane and the last along b, 90° apart.", "Up to 10 eV, the mean ε₂, smoothed by 0.1 eV, has peaks of 3.2 at 4.3 eV, 8.0 at 5.7 eV and 5.0 at 7.2 eV."]}, "run_times": {"this_property": ["HSE06 single point with band energies (12 atoms, 3×3×3 k-mesh, bands at 7 k-points): 31 s on 16 vCPUs (Intel Xeon).", "r²SCAN+rVV10 single point with independent-particle optics (12 atoms, 36 k-points, 127 bands, k·p interpolation between the k-points): 1.7 min on 4 vCPUs (Intel Xeon).", "r²SCAN+rVV10 single point with independent-particle optics (12 atoms, 36 k-points, 1 k-point for the optics, 30 empty bands): 56 s on 4 vCPUs (Intel Xeon).", "Together these used 19 vCPU-minutes."]}}